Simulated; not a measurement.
{"formula": "Ba2SrSn2As4", "space_group": "C2/m", "property": "Mössbauer parameters", "of": {"nucleus": "119Sn"}, "method": {"name": "r²SCAN+rVV10", "program": "dft", "known_error": "In our tests its isomer shifts missed 27 measured ones by 0.12 mm/s on average, and its splittings were typically a quarter off, and too large for tin(II)."}, "notes": ["The parameters are for atoms at rest. Velocities are for the γ ray of 23.87 keV. The splitting has the sign of eQVzz, for the excited level's tabulated quadrupole moment Q of −132 mb (Stone, IAEA, INDC(NDS)-0833, 2021).", "The isomer shift is against CaSnO₃ or SnO₂, from the density at the nucleus by a straight line that is fitted to the measured shifts of 27 sites. How well it ranks similar crystals hasn't been tested.", "Spin–orbit coupling is left out, which can move the gradients at and beside Sn. In our tests it moved some heavy elements' by next to nothing, and Bi's in Bi₂Se₃ by over half."], "structure": {"cell": {"a": 15.975, "b": 4.901, "c": 7.384, "beta": 107.54}, "sites": [["Ba", "4i", 0.1334, 0, 0.5709], ["Sr", "2a", 0, 0, 0], ["Sn", "4i", 0.3313, 0, 0.982], ["As", "4i", 0.2106, 0, 0.1907], ["As", "4i", 0.4765, 0, 0.2764]], "relaxed_in": "r²SCAN+rVV10", "starting_structure": "a calculated one from the Alexandria database"}, "values": {"sites": {"Sn": {"isomer_shift_mm_per_s": 2.45, "quadrupole_splitting_mm_per_s": 1.57, "Vzz_1e21_V_per_m2": -18.1, "asymmetry": 0.53, "Vzz_axis": "towards a neighbouring As"}}}, "ground_state": {"method": "r²SCAN+rVV10", "program": "dft", "energy_above_hull_meV_per_atom": 115, "magnetic_order": "none"}, "notes_on_the_results": {"notes": ["By Löwdin's projections, Sn's valence shell holds 1.46 s and 2.23 p electrons, of which the p orbital along the axis of Vzz holds 0.85 electrons, and the two across it 0.69 each on average. These counts move charge from anions to cations, so they compare only between sites with like neighbours, and to about 0.03 electron. In our tests an imbalance of under 0.2 electron followed the gradient poorly. In a few test crystals an s electron was worth about +3.6 mm/s of shift, and a p electron −0.4."]}, "run_times": {"this_property": ["r²SCAN+rVV10 single point with electric field gradients, 2 runs (9 atoms): 29 s (784 k-points) and 63 s (1,617 k-points) on 16 vCPUs (Intel Xeon).", "r²SCAN+rVV10 single point (9 atoms, 360 k-points): 29 s on 16 vCPUs (Intel Xeon).", "Together these used 32 vCPU-minutes."]}}